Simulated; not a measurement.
{"material": "amorphous SiO₂/largely crystalline HfO₂ with an oxide layer of 50% Sc and 50% Ta, at 10.9×10¹⁴ cations/cm²", "family": "thinner and thicker dipole layers between amorphous silica and largely crystalline hafnia", "design": {"dopant": "Ta", "codopant": "Sc", "share": 50, "cations": 12}, "added_cations_1e14_per_cm2": {"Sc": 5.44, "Ta": 5.44}, "method": "Learned potentials made this structure. NEP89 quenched the two films, and PET-MAD relaxed them, and then, with every mass set to 25 u, melted the middle of the stack at 5000 K, held it at 3200 K for 4.5 ps, cooled it to 1400 K in 9 ps and then to 100 K, and relaxed it. r²SCAN at 500 eV (PAW, Γ point, dipole correction) then relaxed it for up to 12 steps, towards 0.12 eV/Å. Atoms tagged 0 stayed where the potentials put them, and those tagged 2 moved as one body. The undoped stacks' and crystalline oxides' values were calculated beforehand in the DFT code, with the same PAW files. A threshold shift is the vacuum step of a blank, which is the same stack with a layer of HfO₂, less this stack's. The blank's layer has as many cations as this one. What HSE06 adds to the blank is taken from a blank with eight. No cell was tested for whether bonds still join the silica to the hafnia.", "check_against_measurements": "At this dose the method failed its check. With La, Al and Y, mean shifts from the blank were 0.37 V off, where predicting no shift gives 0.29, though the three came out in the measured order. From the stack with no layer, which wasn't the check's zero, they were 0.20 V off. The measured values were interpolated or scaled from other doses, and the other elements and quantities are unchecked at this one. Measured with Sc alone, in other stacks: −0.05 V for a whole film of its oxide, with fixed charge taken out (Adachi et al., ECS Transactions 11(4), 157, 2007). Measured with Ta alone, in other stacks: about +0.1 V from a cap of unknown dose (Sato et al., VLSI Symposium 2008).", "limits": "There is no silicon channel, gate metal or fixed charge, and the layer was put at the interface by hand. The potentials have no explicit long-range electrostatics. PET-MAD's energies favour large dipoles more than r²SCAN's do, so it probably exaggerates differences between layers. The slab's free faces can set its gap. The melt's height is fixed by an assumed volume for each oxide, which the added thickness mostly repeats.", "note": "This is one small glass. Its step scatters from glass to glass by 0.6 to 1.2 V, depending on the layer, so only the mean of many is a prediction. A state's shares are as the DFT code divides it among the atoms, and another division would give other shares.", "zero_of_the_shifts": "The blank only adds HfO₂ to HfO₂, which should shift nothing, yet its vacuum step lies 0.41 ± 0.05 V from that of the stack with no layer, for an unknown cause. So the zero of these shifts is unsure by about that much, and those from the blank were mostly more negative than the measured ones. This layer's mean shift is negative from the blank and positive from the stack with no layer, so the calculation doesn't show which way it moves a threshold.", "threshold_shift_of_all_cells_V": {"mean": -0.111, "standard_error": 0.075, "cells": 128, "mean_from_the_stack_with_no_layer": 0.299}, "r2SCAN": {"vacuum_step_hafnia_less_silica_eV": -1.771, "slab_gap_eV": 3.691, "highest_filled_state_shares": {"O": 0.95, "Si": 0.03, "Hf": 0.0, "Sc": 0.02, "Ta": 0.0}, "lowest_empty_state_shares": {"O": 0.32, "Si": 0.0, "Hf": 0.03, "Sc": 0.07, "Ta": 0.57}, "threshold_shift_V": 0.023, "largest_force_left_eV_per_angstrom": 0.101, "dopants": {"Sc": {"effective_coordination_number": 5.03, "oxygen_bond_angstrom": 2.072, "share_of_its_oxygens_on_Si": 0.33, "share_of_its_oxygens_on_Hf": 0.3}, "Ta": {"effective_coordination_number": 4.72, "oxygen_bond_angstrom": 1.922, "share_of_its_oxygens_on_Si": 0.21, "share_of_its_oxygens_on_Hf": 0.25}}, "Si_O_Si_bridges": 43, "oxygens_on_one_Si": 11, "O_O_bonds": 0}, "structure_from_the_learned_potentials": {"cell_angstrom": [10.5, 10.5, 31.0], "elements": "O Si O O O Si Si Si Si O O Si O O O O Si O O O O O O Si O Si O O O O O Si O O O O Si O O Si O O Si O Si Si O O O Si Si Si Si O Si Si O Si O O O Si Si O O O O O O O O O O Hf O O O Hf Hf Hf O O O Hf O O O O Hf Hf Hf Hf O Hf Hf O O O O O Hf Hf O O O Hf Hf Hf O O O O O O O Hf O O O O O O O Hf O O Hf Hf Hf O O Hf O O O O Hf O O O O O O Hf O Sc Ta O O Ta O O Sc O Sc O O O O O O Sc Ta O O Ta Ta O O O Ta Sc O O O O O Sc O O", "tags": "100111011111110000011000110101110111101010111000010100011101000001110001222211122121211111112122112221212221222211121112211212122111221122112212111111111111111111111111111111111111", "positions_angstrom": [[5.353, 0.679, 11.103], [4.524, 10.298, 6.027], [1.972, 4.996, 6.573], [3.14, 0.003, 9.898], [2.248, 3.926, 11.048], [2.172, 3.031, 12.41], [3.104, 3.962, 7.143], [9.723, 6.581, 12.29], [5.622, 9.503, 11.491], [0.924, 8.561, 10.443], [8.207, 7.116, 12.552], [0.698, 8.975, 12.011], [2.997, 1.617, 12.08], [7.188, 3.607, 10.891], [4.598, 0.019, 7.665], [3.506, 0.895, 5.364], [0.924, 6.164, 7.038], [7.426, 4.479, 6.42], [9.435, 8.549, 8.737], [1.796, 1.512, 21.787], [7.261, 9.609, 11.803], [1.912, 10.171, 6.968], [0.801, 6.593, 8.607], [9.848, 1.529, 6.371], [0.297, 7.631, 12.851], [4.056, 8.62, 16.303], [3.828, 8.836, 5.803], [8.25, 1.357, 12.417], [4.62, 3.964, 6.476], [8.807, 3.132, 14.138], [4.704, 4.438, 11.1], [10.477, 7.575, 9.582], [3.237, 8.404, 8.321], [0.613, 2.857, 12.778], [6.427, 5.336, 12.726], [8.881, 1.488, 21.798], [3.874, 1.166, 10.736], [7.57, 10.186, 7.62], [9.982, 5.169, 12.989], [2.565, 8.672, 6.847], [9.886, 9.923, 12.073], [9.697, 3.078, 6.778], [6.007, 3.99, 11.959], [4.848, 9.708, 12.96], [6.853, 6.604, 11.798], [2.15, 1.126, 6.247], [9.974, 0.565, 7.684], [9.91, 5.659, 6.654], [6.497, 2.114, 7.007], [3.56, 3.923, 10.07], [7.138, 0.727, 6.437], [8.535, 0.057, 11.507], [8.919, 4.444, 7.126], [8.658, 4.427, 8.744], [4.135, 9.626, 8.95], [7.308, 4.62, 9.623], [5.254, 9.0, 9.938], [10.27, 3.805, 13.802], [6.092, 4.233, 8.622], [1.97, 9.627, 12.643], [2.488, 2.455, 7.143], [8.942, 10.105, 8.502], [6.124, 3.7, 7.079], [1.508, 7.546, 6.364], [8.492, 1.073, 5.592], [7.09, 6.112, 10.258], [8.676, 0.328, 9.927], [9.802, 6.556, 10.66], [3.309, 4.565, 8.608], [6.03, 0.002, 5.491], [0.724, 1.404, 5.514], [3.952, 2.407, 9.728], [3.584, 2.787, 23.818], [5.334, 3.904, 24.1], [0.087, 5.314, 23.618], [5.327, 5.274, 25.568], [1.883, 6.781, 21.685], [7.16, 0.329, 21.492], [7.021, 5.591, 21.506], [7.087, 1.32, 25.209], [7.085, 0.064, 23.627], [0.112, 1.837, 19.955], [1.833, 0.024, 25.581], [5.39, 2.765, 20.024], [7.081, 8.038, 23.81], [5.282, 9.439, 21.994], [1.9, 9.446, 21.948], [8.771, 9.446, 21.898], [1.823, 8.279, 20.266], [3.544, 0.386, 21.585], [0.081, 5.751, 21.54], [1.768, 2.996, 20.299], [3.572, 5.314, 23.618], [8.884, 2.964, 20.289], [8.838, 3.902, 24.102], [8.831, 5.277, 25.57], [4.501, 1.748, 15.359], [3.615, 6.943, 19.784], [8.839, 0.025, 25.579], [5.334, 0.025, 25.582], [5.332, 9.155, 24.11], [3.644, 5.536, 21.476], [3.581, 0.063, 23.626], [5.239, 1.84, 18.193], [0.086, 2.787, 23.82], [3.578, 6.566, 25.203], [1.835, 3.905, 24.106], [0.046, 0.354, 21.516], [0.086, 0.065, 23.622], [0.08, 8.039, 23.813], [5.338, 2.467, 25.629], [1.827, 7.718, 25.633], [8.737, 4.212, 21.934], [2.421, 1.95, 17.202], [3.58, 4.422, 16.441], [3.586, 1.318, 25.209], [0.097, 4.351, 20.145], [8.66, 6.609, 18.377], [7.25, 1.767, 19.962], [1.837, 2.467, 25.636], [5.332, 7.715, 25.631], [5.175, 8.086, 15.301], [1.883, 4.92, 18.358], [7.079, 6.568, 25.198], [5.502, 5.435, 17.981], [7.077, 5.313, 23.614], [5.308, 8.198, 20.389], [8.832, 9.155, 24.106], [0.086, 1.316, 25.21], [3.404, 1.758, 19.959], [7.336, 2.209, 15.909], [8.744, 8.253, 19.896], [7.088, 2.788, 23.815], [8.828, 7.717, 25.63], [7.021, 4.264, 19.878], [1.965, 4.194, 21.912], [1.83, 9.155, 24.106], [3.58, 8.038, 23.819], [5.326, 1.434, 21.568], [5.343, 4.184, 21.904], [1.831, 5.275, 25.58], [8.836, 2.468, 25.636], [6.975, 9.432, 20.009], [0.08, 6.569, 25.203], [0.079, 9.389, 20.144], [0.036, 5.597, 18.208], [3.022, 2.838, 15.539], [0.027, 9.589, 15.61], [4.792, 9.756, 17.298], [1.058, 0.469, 16.447], [8.914, 9.075, 18.016], [5.894, 2.829, 13.091], [5.951, 0.933, 16.575], [6.806, 6.921, 19.893], [9.087, 3.218, 16.298], [6.782, 0.18, 14.579], [0.348, 3.897, 15.312], [0.311, 6.968, 19.721], [1.846, 1.328, 14.837], [3.612, 9.565, 19.972], [5.79, 7.767, 12.059], [6.5, 8.652, 14.039], [3.602, 5.603, 17.963], [8.966, 3.891, 18.287], [10.14, 1.546, 16.837], [7.294, 1.881, 13.95], [9.458, 8.274, 16.415], [8.031, 8.086, 15.28], [5.263, 6.76, 21.84], [3.811, 4.296, 19.802], [7.404, 5.26, 18.077], [3.192, 10.448, 13.799], [3.454, 7.327, 17.158], [8.826, 6.733, 21.447], [1.727, 10.087, 18.003], [2.899, 3.601, 13.748], [7.763, 4.906, 16.349], [3.492, 0.522, 18.323], [0.079, 6.804, 16.631], [2.901, 9.496, 15.565]]}, "structure_after_r2SCAN": {"cell_angstrom": [10.5, 10.5, 31.0], "elements": "O Si O O O Si Si Si Si O O Si O O O O Si O O O O O O Si O Si O O O O O Si O O O O Si O O Si O O Si O Si Si O O O Si Si Si Si O Si Si O Si O O O Si Si O O O O O O O O O O Hf O O O Hf Hf Hf O O O Hf O O O O Hf Hf Hf Hf O Hf Hf O O O O O Hf Hf O O O Hf Hf Hf O O O O O O O Hf O O O O O O O Hf O O Hf Hf Hf O O Hf O O O O Hf O O O O O O Hf O Sc Ta O O Ta O O Sc O Sc O O O O O O Sc Ta O O Ta Ta O O O Ta Sc O O O O O Sc O O", "tags": "100111011111110000011000110101110111101010111000010100011101000001110001222211122121211111112122112221212221222211121112211212122111221122112212111111111111111111111111111111111111", "positions_angstrom": [[5.406, 0.693, 11.05], [4.524, 10.298, 6.027], [1.972, 4.996, 6.573], [3.159, 0.02, 9.902], [2.241, 3.923, 10.946], [2.179, 3.06, 12.309], [3.104, 3.962, 7.143], [9.767, 6.582, 12.271], [5.623, 9.52, 11.464], [0.932, 8.584, 10.446], [8.254, 7.1, 12.538], [0.7, 8.988, 12.016], [3.052, 1.663, 12.038], [7.196, 3.641, 10.9], [4.598, 0.019, 7.665], [3.506, 0.895, 5.364], [0.924, 6.164, 7.038], [7.426, 4.479, 6.42], [9.435, 8.549, 8.737], [1.684, 2.28, 21.674], [7.251, 9.639, 11.841], [1.912, 10.171, 6.968], [0.801, 6.593, 8.607], [9.848, 1.529, 6.371], [0.346, 7.624, 12.84], [3.98, 8.965, 16.359], [3.828, 8.836, 5.803], [8.275, 1.381, 12.415], [4.62, 3.964, 6.476], [8.922, 3.145, 14.14], [4.7, 4.46, 11.108], [10.493, 7.591, 9.577], [3.237, 8.404, 8.321], [0.624, 2.826, 12.66], [6.422, 5.373, 12.736], [8.79, 2.204, 21.679], [3.932, 1.186, 10.697], [7.57, 10.186, 7.62], [10.052, 5.168, 12.959], [2.565, 8.672, 6.847], [9.861, 9.894, 12.097], [9.697, 3.078, 6.778], [6.013, 4.035, 11.957], [4.774, 9.755, 12.889], [6.876, 6.634, 11.815], [2.15, 1.126, 6.247], [9.974, 0.565, 7.684], [9.91, 5.659, 6.654], [6.497, 2.114, 7.007], [3.597, 3.931, 10.044], [7.138, 0.727, 6.437], [8.538, 0.062, 11.518], [8.919, 4.444, 7.126], [8.658, 4.427, 8.744], [4.135, 9.626, 8.95], [7.308, 4.64, 9.617], [5.258, 8.992, 9.929], [10.362, 3.792, 13.722], [6.092, 4.233, 8.622], [1.933, 9.702, 12.664], [2.488, 2.455, 7.143], [8.942, 10.105, 8.502], [6.124, 3.7, 7.079], [1.508, 7.546, 6.364], [8.492, 1.073, 5.592], [7.08, 6.13, 10.266], [8.674, 0.311, 9.937], [9.834, 6.559, 10.647], [3.309, 4.565, 8.608], [6.03, 0.002, 5.491], [0.724, 1.404, 5.514], [4.026, 2.426, 9.697], [3.489, 3.562, 23.662], [5.239, 4.679, 23.943], [-0.008, 6.089, 23.461], [5.232, 6.05, 25.412], [1.824, 7.573, 21.488], [7.028, 1.059, 21.365], [6.954, 6.304, 21.316], [6.992, 2.096, 25.052], [6.989, 0.839, 23.47], [0.012, 2.543, 19.813], [1.738, 0.8, 25.424], [5.311, 3.44, 19.892], [6.986, 8.813, 23.653], [5.244, 10.183, 21.846], [1.786, 10.22, 21.75], [8.638, 10.174, 21.762], [1.715, 9.079, 19.944], [3.401, 1.167, 21.459], [0.086, 6.544, 21.386], [1.616, 3.743, 20.096], [3.477, 6.09, 23.461], [8.764, 3.657, 20.214], [8.742, 4.678, 23.946], [8.736, 6.052, 25.413], [4.323, 2.045, 15.421], [3.573, 7.684, 19.632], [8.744, 0.8, 25.422], [5.239, 0.801, 25.426], [5.236, 9.931, 23.953], [3.574, 6.335, 21.297], [3.486, 0.838, 23.469], [5.18, 2.294, 18.118], [-0.009, 3.563, 23.663], [3.482, 7.341, 25.046], [1.739, 4.68, 23.949], [-0.021, 1.09, 21.373], [-0.009, 0.84, 23.465], [-0.015, 8.814, 23.656], [5.243, 3.243, 25.472], [1.731, 8.493, 25.476], [8.548, 4.923, 21.814], [2.203, 2.228, 17.144], [3.354, 4.719, 16.374], [3.49, 2.093, 25.052], [-0.111, 5.064, 20.078], [8.477, 6.972, 17.842], [7.139, 2.481, 19.86], [1.742, 3.242, 25.48], [5.237, 8.49, 25.474], [5.104, 8.406, 15.384], [1.81, 5.195, 18.434], [6.984, 7.343, 25.042], [5.449, 5.913, 17.616], [6.982, 6.089, 23.457], [5.241, 8.933, 20.224], [8.737, 9.931, 23.949], [-0.009, 2.092, 25.053], [3.283, 2.525, 19.793], [7.394, 2.304, 15.898], [8.6, 9.016, 19.877], [6.993, 3.564, 23.659], [8.732, 8.493, 25.473], [6.97, 4.959, 19.654], [1.888, 4.981, 21.695], [1.735, 9.931, 23.95], [3.484, 8.814, 23.662], [5.206, 2.186, 21.457], [5.285, 4.923, 21.753], [1.736, 6.051, 25.423], [8.74, 3.243, 25.479], [6.887, 10.227, 19.833], [-0.015, 7.345, 25.046], [-0.065, 10.102, 20.024], [-0.03, 6.064, 18.156], [2.773, 3.11, 15.47], [-0.021, 9.709, 15.594], [4.703, 10.087, 17.373], [1.029, 0.565, 16.385], [8.843, 9.441, 17.903], [5.914, 2.873, 13.091], [5.839, 1.254, 16.536], [6.83, 7.725, 19.795], [9.155, 3.319, 16.259], [6.62, 0.351, 14.562], [0.555, 3.888, 15.202], [0.25, 7.623, 19.477], [1.759, 1.459, 14.783], [3.566, 10.326, 19.909], [5.81, 7.8, 12.079], [6.397, 8.815, 14.034], [3.552, 5.95, 17.81], [8.949, 4.298, 18.103], [10.095, 1.631, 16.781], [7.335, 1.965, 13.931], [9.324, 8.422, 16.393], [7.979, 8.254, 15.172], [5.206, 7.503, 21.678], [3.955, 5.086, 19.627], [7.349, 5.542, 17.656], [3.161, 10.613, 13.74], [3.263, 7.66, 17.068], [8.802, 7.463, 21.312], [1.751, 10.265, 18.039], [2.863, 3.715, 13.62], [7.699, 4.945, 16.007], [3.446, 1.089, 18.264], [0.116, 7.054, 16.485], [2.841, 9.833, 15.598]]}, "run_times": ["melt and quench of 2 cells with the learned potential PET-MAD, 64 runs (180 atoms): 2,666 to 7,675 s each on 4 vCPUs (AMD EPYC, Intel Xeon).", "r²SCAN relaxation, 128 runs (180 atoms): 144 to 955 s each on 16 vCPUs (AMD EPYC, Intel Xeon).", "HSE06 single point, 4 runs (180 atoms): 532 to 933 s each on 16 vCPUs (AMD EPYC)."]}